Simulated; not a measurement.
{"formula": "Zr2Si", "space_group": "I4/mcm", "property": "a calculation that gave no result", "of": {"calculation": "a search for hops corrected by DFT", "settings": {"ion": "Zr", "by": "interstitial", "directions": 1}}, "method": {"name": "a search for hops corrected by DFT, for the crystal as relaxed in r²SCAN", "program": "UPET 0.3.1, and the DFT code"}, "structure": {"cell": {"a": 6.628, "c": 5.298}, "sites": [["Zr", "8h", 0.1575, 0.6575, 0], ["Si", "4a", 0, 0, 0.25]], "relaxed_in": "r²SCAN", "starting_structure": "a measured one from the Crystallography Open Database"}, "ground_state": {"method": "r²SCAN", "program": "dft", "energy_above_hull_meV_per_atom": 0, "magnetic_order": "none"}, "notes_on_the_results": {"notes": ["No barrier is given for interstitial Zr, since DFT didn't settle the saddle in 10 steps from the learned potential's structure. The search ran in the learned potential PET-MAD, in a supercell of 48 atoms that repeats every 10.6 Å, with the crystal's lattice held. The interstitial is neutral, since the crystal is a metal. As the potential relaxes it in this supercell, without DFT, the interstitial can rest in several forms. Form A is at (0.04, 0.46, 0.24), with 4 Zr at 2.39 to 2.61 Å and 2 Si at 2.98 Å. Form B, which is 0.02 eV higher, is at (0.15, 0.35, 0.06), with 4 Zr at 2.43 to 2.64 Å and 4 Si at 2.73 to 2.97 Å. Form C, which is 0.65 eV higher, is a pair of Zr atoms 2.28 Å apart that share one Zr site. Form D, which is 0.67 eV higher, is at (0.07, 0.19, 0.00), with 2 Si at 2.43 Å and 2 Zr at 2.44 Å. In r²SCAN, form B is the lowest, and form A is 0.48 eV higher. Energies are counted from the interstitial's lowest form, and the potential's values, in the same supercell, are in brackets. Those, and the lengths of the hops, come from structures that the potential relaxed and DFT didn't. The interstitial's hops calculated in r²SCAN are one from form B to form A, of 1.39 Å, with its saddle at 0.37 eV (0.05); one from form B to form B, in which 2 atoms move together, by 2.05 and 1.85 Å, at 0.39 eV (0.23); one from form B to form A, in which 2 atoms move together, by 1.85 and 1.75 Å, at 0.39 eV (0.23); one from form B to form A, in which 2 atoms move together, by 2.05 and 1.75 Å, at 0.47 eV (0.29). DFT's steps broke off before they had settled the saddle at 0.47 eV, so that energy is only the last step's, and is no result. The potential's own energies, on structures that it relaxed and DFT didn't, give 0.05 eV in this supercell. Taken as they stand, DFT's give a path in the ab plane at 0.39 eV. That figure comes from a run that broke down, so it is no result. As the potential relaxes it, form A has equivalent places 0.5 Å apart, which the search counts as one. No saddle was sought for the step between them, so if the path needs that step, the barrier may be higher. In the supercell the potential has 0.05 eV for the saddle that limits its own easiest path, and on the same structures, with no atom moved, a second potential, PET-OMat, has 0.01 eV."]}, "run_times": {"this_calculation": ["The learned potential PET-MAD, relaxations and nudged elastic bands for an interstitial's hops (49 atoms, at least 5 paths, minima and saddles relaxed again with 289 atoms): 3.3 min on 16 vCPUs (Intel Xeon).", "The learned potential PET-MAD, finite-difference Hessian to precondition DFT's steps, 6 runs (49 atoms): 33 to 47 s each on 4 vCPUs (AMD EPYC), summing to 4.0 min.", "r²SCAN single point, 33 runs (49 atoms, 4×4×4 k-mesh): 35 s to 2.4 min each on 16 vCPUs, summing to 36 min.", "Together these used 11 vCPU-hours."]}}